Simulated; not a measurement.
{"formula": "TlNO3", "space_group": "Pnma", "property": "refractive index and optical absorption", "method": {"name": "r²SCAN by independent particles, moved to HSE06's gap, without excitons, local fields, phonons or spin–orbit coupling", "program": "dft", "known_error": "In our tests on 54 crystals with direct gaps over 1.2 eV, it missed the refractive index measured below the gap by 3% on average, while Abbe numbers were about a quarter too high, and absorption near the edge was often only half the measured."}, "notes": ["If p, d or f levels of Tl form a band edge, spin–orbit coupling mixes them, which can brighten a weak or forbidden transition, though not one that parity forbids.", "The nitrate ion also absorbs light near 4.1 eV, by an excitation within the ion, which a band gap leaves out (in water at 303 nm: Holliman et al., 2017, Sci. Rep. 7, 11105).", "The remaining notes are on the crystal's structure and ground state.", "The gap in r²SCAN is typically 20 to 30% too narrow, by our tests."], "caution": "Some of these results are doubtful; see the notes after them.", "values": {"refractive_index_at_long_wavelengths": 1.89, "electronic_permittivity": 3.58, "refractive_index_at_589_nm": 1.94, "refractive_index_at_589_nm_by_polarisation": {"along a": 1.95, "along b": 1.9, "along c": 1.97}, "birefringence_at_long_wavelengths": 0.06, "birefringence_at_589_nm": 0.068, "abbe_number": 26, "onset_of_direct_absorption_at_1_per_μm_eV": 4.66, "onset_above_band_gap_eV": 0.11, "onset_of_direct_absorption_at_10_per_μm_eV": 4.85, "direct_absorption_at_589_nm_per_μm": 0, "efficiency_of_an_ideal_solar_cell_0.5_μm_thick_by_direct_absorption_percent": 0.0}, "measured": ["Measured: refractive index 1.817 (orthorhombic, at 589 nm)."], "structure": {"cell": {"a": 12.215, "b": 7.941, "c": 6.21}, "sites": [["Tl", "8d", 0.1261, 0.0047, 0.2094], ["N", "4c", 0.109, 0.25, 0.7367], ["N", "4c", 0.3608, 0.25, 0.1641], ["O", "4c", 0.0384, 0.25, 0.8866], ["O", "4c", 0.2917, 0.25, 0.011], ["O", "4c", 0.3265, 0.25, 0.3529], ["O", "4c", 0.4604, 0.25, 0.1201], ["O", "8d", 0.1428, 0.1128, 0.6655]], "relaxed_in": "r²SCAN", "starting_structure": "a measured one from the Crystallography Open Database"}, "ground_state": {"method": "r²SCAN", "program": "dft", "energy_above_hull_meV_per_atom": 0, "magnetic_order": "none"}, "notes_on_the_results": {"notes": ["Every transition is moved up by 1.19 eV, which makes the least direct gap 4.59 eV, as in HSE06. The band gap in HSE06 is 4.55 eV, and without phonons nothing is absorbed between the two.", "The transition across r²SCAN's least direct gap, at Γ, is forbidden or nearly so: its Kane energy 2|p|²/m is under 0.01 eV. The first transition at that point whose mean Kane energy is 1 eV or more lies 0.55 eV higher.", "The polarisations' onsets lie close together: their spread, from where one reaches 1 per μm to where all do, is 0.07 eV.", "Up to 12 eV, the mean ε₂, smoothed by 0.1 eV, has 6 peaks, of which the lowest in energy and the most prominent are 4.0 at 5.5 eV, 5.0 at 6.8 eV, 3.7 at 8.2 eV and 4.0 at 8.9 eV.", "Spin–orbit coupling, which is left out, narrows the least direct gap by 0.17 eV, and may move the onsets by as much.", "The onsets share the error of HSE06's gap. In our tests on crystals other than halides to which it gave 4 to 6 eV, HSE06 missed 14 measured band gaps by 0.4 eV on average, nearly always too narrow, and 28 edges of absorption by as much, either way."]}, "run_times": {"this_property": ["HSE06 single point with band energies (40 atoms, 12 k-points, bands at 8 k-points): 69 s on 16 vCPUs (AMD EPYC).", "r²SCAN single point with independent-particle optics (40 atoms, 36 k-points, 18-point k-mesh for the optics, 270 bands, k·p interpolation between the k-points): 45 s on 16 vCPUs (AMD EPYC).", "r²SCAN single point with independent-particle optics (40 atoms, 36 k-points, 1 k-point for the optics, 64 empty bands): 23 s on 16 vCPUs (AMD EPYC).", "Together these used 37 vCPU-minutes."]}}